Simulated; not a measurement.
{"formula": "Rb2Pa2O5F2", "space_group": "I4/mmm", "property": "spin–orbit splittings at the band edges", "method": {"name": "r²SCAN with spin–orbit coupling", "program": "dft", "known_error": "In our tests on 11 semiconductors with no atom heavier than tellurium, r²SCAN's split-off energies were typically 5% under the measured ones (in Carrier and Wei, arXiv:cond-mat/0403409), while its gaps are usually too narrow, and its spin splittings have had only one test against measurement (Sakano et al., arXiv:1205.3005)."}, "notes": ["The bands, and so the gap, were made self-consistent with spin–orbit coupling, with no atom moved.", "The crystal has an inversion, which with time reversal keeps every level twofold, so no band's spins are split.", "Coordinates of k are in the reciprocal axes of the conventional cell.", "The remaining notes are on the crystal's structure and ground state.", "Few compounds of Pa have been made, so a missing competing phase is likelier than usual.", "Where empty 5f levels set the gap, that in r²SCAN can be far narrower than a hybrid functional's, and we haven't tested it against measurement.", "With spin–orbit coupling a gap in r²SCAN is usually too narrow, so it needn't be nearer the real one than the gap without."], "values": {"r²SCAN_gap_without_the_coupling_eV": 3.15, "r²SCAN_gap_with_the_coupling_eV": 2.51, "valence_top_at": "Γ", "conduction_bottom_at": "zone-boundary point k = (0.5, 0.5, 0)", "valence_spin_splitting_meV": 0, "valence_spin_splitting_coefficient_α_eV_Å": 0, "conduction_spin_splitting_meV": 0, "conduction_spin_splitting_coefficient_α_eV_Å": 0}, "structure": {"cell": {"a": 4.261, "c": 23.643}, "sites": [["Rb", "4e", 0, 0, 0.3102], ["Pa", "4e", 0, 0, 0.0895], ["O", "2a", 0, 0, 0], ["O", "8g", 0, 0.5, 0.103], ["F", "4e", 0, 0, 0.1901]], "relaxed_in": "r²SCAN", "starting_structure": "a calculated one from the Alexandria database"}, "ground_state": {"method": "r²SCAN", "program": "dft", "energy_above_hull_meV_per_atom": 34, "magnetic_order": "none"}, "notes_on_the_results": {"notes": ["Without the coupling, neither edge is a threefold level that lies clear of the other bands, so no split-off energy is given."]}, "run_times": {"this_property": ["r²SCAN+SOC single point with band energies (11 atoms, 49 k-points, with a search for the band edges over many further k-points): 7 s on 16 vCPUs (AMD EPYC)."]}}